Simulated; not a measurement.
{"material": "amorphous B₀.₉Ca₀.₁O₁.₄₅ on GaSb", "family": "amorphous insulators on silicon, germanium and other cubic channels", "design": {"channel": "GaSb", "host": "B", "guest": "Ca", "share": 0.1, "nitrogen": 0}, "what": "one cell of amorphous B₀.₉Ca₀.₁O₁.₄₅", "formula": "Ca5B48O77", "method": "Quenched from the melt with the learned potential PET-MAD, which also gave the vibrations, and relaxed with its cell in r²SCAN (our DFT code). The gap with vibrations is from one snapshot, so its difference from the gap at rest is noisy. A gap is at Γ. It passes over one filled level for every 20 anions, and up to as many empty ones that are spread over fewer than ten atoms. The optical permittivity is from r²SCAN in VASP.", "check_against_measurements": {"summary": "This method failed its check, against internal photoemission from one group on 12 channels and photoemission from seven groups on silicon. Between channels, a change in the insulator's conduction edge over the channel's valence edge was 0.68 eV off (root mean square), where 0.5 was allowed and predicting no change gives 0.70. A change of insulator was 0.69 eV off for electrons, against 0.64, and 0.87 for holes, against 0.92. Without silica, both were about twice as far off as predicting no change. Against internal photoemission, the conduction edges of insulators other than silica lay 0.5 eV too low on silicon, on average, and 0.5 eV too high on germanium. Barriers for holes were 0.7 eV too high on average, and Al₂O₃'s and HfO₂'s on silicon 0.9 to 2.3 eV too high. Nine of the alloy channels weren't compared, SiGe among them. The channel's gap, which the barrier for electrons subtracts, is unchecked, as are the density, the permittivity and the bonds.", "properties": {}}, "caveats": ["By our own rule, a cell is partly crystallised if its cations' strongest Bragg peak is over half a perfect crystal's. Glassy ones have 0.15 to 0.4 of it, and some lie between.", "The hybrid's gaps of these glasses can miss those of real films by about 2 eV either way. Silica's is 9.9 eV against a measured 8.9 (Afanas'ev and Stesmans, 2000)."], "quench_ps": 14.4, "partly_crystallised": false, "density_g_cm3": 1.673, "optical_permittivity_zz": 1.987, "gap_ev": {"r2scan": 5.48, "hse06": 6.432, "dielectric_dependent_pbe0": 9.645, "dielectric_dependent_pbe0_with_vibrations": 9.507}, "cations": {"B": {"anions_around": 3.021, "median_bond_angstrom": 1.37}, "Ca": {"anions_around": 6.2, "median_bond_angstrom": 2.48}}, "largest_force_left_ev_angstrom": 0.064, "structure_from_learned_potential": {"lattice_angstrom": [[12.504, 0.0, 0.0], [0.0, 12.504, 0.0], [0.0, 0.0, 12.504]], "sites_fractional": [["B", 0.915, 0.1117, 0.861], ["Ca", 0.7389, 0.2721, 0.1983], ["B", 0.2778, 0.5661, 0.3842], ["O", 0.7828, 0.8541, 0.9154], ["O", 0.2691, 0.201, 0.5935], ["B", 0.846, 0.4977, 0.2934], ["B", 0.7842, 0.957, 0.8767], ["O", 0.1756, 0.6109, 0.3924], ["B", 0.9835, 0.7601, 0.4595], ["O", 0.9058, 0.9933, 0.4934], ["O", 0.1264, 0.2367, 0.7158], ["B", 0.0907, 0.8448, 0.3046], ["O", 0.7384, 0.0679, 0.5323], ["O", 0.0639, 0.0139, 0.5935], ["B", 0.5412, 0.7047, 0.4456], ["O", 0.4041, 0.8453, 0.9402], ["B", 0.8166, 0.2497, 0.4425], ["O", 0.9221, 0.7173, 0.1396], ["O", 0.8708, 0.6658, 0.7903], ["O", 0.1511, 0.5414, 0.5711], ["O", 0.707, 0.6804, 0.8876], ["O", 0.8822, 0.1845, 0.503], ["B", 0.9178, 0.4222, 0.1133], ["B", 0.464, 0.5772, 0.1111], ["B", 0.2019, 0.2716, 0.6455], ["O", 0.5726, 0.2223, 0.1503], ["O", 0.6177, 0.377, 0.4262], ["B", 0.2503, 0.7033, 0.8177], ["O", 0.0082, 0.8074, 0.9808], ["Ca", 0.0431, 0.6185, 0.2457], ["O", 0.4478, 0.2738, 0.2987], ["O", 0.3176, 0.5392, 0.283], ["B", 0.1005, 0.138, 0.7543], ["O", 0.0094, 0.1231, 0.8101], ["O", 0.5466, 0.6289, 0.3632], ["O", 0.7358, 0.604, 0.4795], ["B", 0.771, 0.8062, 0.6286], ["O", 0.2221, 0.5972, 0.8191], ["O", 0.9991, 0.3205, 0.9215], ["O", 0.728, 0.7059, 0.6395], ["O", 0.5169, 0.8052, 0.4263], ["O", 0.7539, 0.4392, 0.3064], ["B", 0.5608, 0.6326, 0.2562], ["B", 0.2795, 0.5552, 0.1764], ["O", 0.4003, 0.9461, 0.4429], ["O", 0.716, 0.8796, 0.57], ["B", 0.1181, 0.6072, 0.489], ["B", 0.3594, 0.2171, 0.5357], ["B", 0.2224, 0.872, 0.166], ["Ca", 0.4607, 0.4454, 0.377], ["B", 0.9976, 0.949, 0.5342], ["B", 0.911, 0.7612, 0.7554], ["B", 0.7116, 0.7749, 0.9417], ["O", 0.2075, 0.8949, 0.6412], ["O", 0.8786, 0.0101, 0.8809], ["Ca", 0.3225, 0.5366, 0.6471], ["O", 0.6061, 0.7137, 0.1994], ["O", 0.2645, 0.0604, 0.3823], ["O", 0.0198, 0.7766, 0.3457], ["O", 0.7395, 0.5282, 0.7861], ["B", 0.8473, 0.0818, 0.5106], ["O", 0.0301, 0.6633, 0.5024], ["O", 0.6517, 0.7857, 0.0322], ["B", 0.7554, 0.4214, 0.7985], ["B", 0.4981, 0.903, 0.4874], ["O", 0.8774, 0.5814, 0.3568], ["O", 0.6939, 0.9959, 0.8306], ["O", 0.855, 0.3408, 0.0935], ["B", 0.1337, 0.5659, 0.8805], ["B", 0.3035, 0.8183, 0.9751], ["O", 0.7549, 0.2082, 0.3624], ["B", 0.5044, 0.247, 0.2201], ["B", 0.5257, 0.9264, 0.6901], ["O", 0.5182, 0.8753, 0.7902], ["O", 0.9153, 0.4819, 0.2103], ["O", 0.517, 0.6478, 0.0447], ["O", 0.3425, 0.5492, 0.4674], ["O", 0.0183, 0.8456, 0.5246], ["B", 0.64, 0.2651, 0.7195], ["O", 0.1192, 0.462, 0.9011], ["B", 0.6822, 0.972, 0.5247], ["O", 0.5879, 0.9812, 0.4714], ["B", 0.2796, 0.856, 0.7106], ["B", 0.4806, 0.3437, 0.624], ["O", 0.4059, 0.132, 0.4837], ["B", 0.4216, 0.8775, 0.8372], ["B", 0.5925, 0.7147, 0.0889], ["O", 0.3367, 0.9179, 0.7782], ["O", 0.5198, 0.5439, 0.2028], ["B", 0.6767, 0.6556, 0.5569], ["O", 0.8671, 0.7404, 0.4611], ["O", 0.1813, 0.5756, 0.1516], ["B", 0.3569, 0.0425, 0.4379], ["B", 0.8943, 0.3012, 0.8977], ["O", 0.125, 0.9371, 0.3529], ["B", 0.8285, 0.6436, 0.4354], ["O", 0.8337, 0.3871, 0.8658], ["B", 0.1497, 0.4297, 0.5461], ["O", 0.5592, 0.2631, 0.6433], ["O", 0.0609, 0.6411, 0.9119], ["O", 0.2722, 0.8424, 0.0749], ["O", 0.8038, 0.3559, 0.4703], ["B", 0.7722, 0.6263, 0.8181], ["O", 0.2871, 0.7426, 0.7225], ["O", 0.4856, 0.8809, 0.6026], ["B", 0.0361, 0.4162, 0.9573], ["O", 0.2352, 0.7643, 0.9075], ["O", 0.1354, 0.8165, 0.2052], ["O", 0.8573, 0.198, 0.8946], ["O", 0.1088, 0.3865, 0.4628], ["O", 0.0118, 0.7873, 0.7936], ["B", 0.6456, 0.0661, 0.7633], ["O", 0.4611, 0.4307, 0.6756], ["O", 0.2615, 0.9574, 0.2225], ["O", 0.6891, 0.3581, 0.7398], ["B", 0.2175, 0.9854, 0.3198], ["O", 0.6705, 0.1719, 0.7676], ["O", 0.5728, 0.0273, 0.6904], ["B", 0.1477, 0.9861, 0.6572], ["O", 0.8588, 0.8315, 0.6895], ["Ca", 0.5896, 0.1893, 0.4638], ["O", 0.2106, 0.3796, 0.63], ["O", 0.3613, 0.5515, 0.0968], ["B", 0.7199, 0.3952, 0.4075], ["O", 0.1692, 0.0528, 0.7404], ["O", 0.5689, 0.6638, 0.5452], ["B", 0.965, 0.7624, 0.0638], ["B", 0.0326, 0.7432, 0.8914], ["O", 0.4189, 0.3101, 0.532], ["O", 0.9963, 0.464, 0.0466]]}, "structure_after_r2scan": {"lattice_angstrom": [[13.385, -0.023, 0.276], [-0.023, 11.951, 0.242], [0.276, 0.242, 12.12]], "sites_fractional": [["B", 0.9177, 0.1352, 0.8756], ["Ca", 0.7131, 0.2133, 0.0792], ["B", 0.3062, 0.6113, 0.4064], ["O", 0.7848, 0.8885, 0.9235], ["O", 0.2836, 0.1928, 0.6029], ["B", 0.8449, 0.454, 0.3025], ["B", 0.7899, 0.9815, 0.8543], ["O", 0.2188, 0.6737, 0.4225], ["B", 0.9866, 0.7393, 0.4446], ["O", 0.9274, 0.9712, 0.4688], ["O", 0.1313, 0.231, 0.7058], ["B", 0.0915, 0.8528, 0.3054], ["O", 0.7633, 0.0462, 0.4909], ["O", 0.0358, 0.986, 0.613], ["B", 0.5656, 0.6877, 0.4566], ["O", 0.3788, 0.8766, 0.9175], ["B", 0.7971, 0.1939, 0.3352], ["O", 0.9729, 0.6276, 0.1654], ["O", 0.8523, 0.6717, 0.8313], ["O", 0.1644, 0.5558, 0.5772], ["O", 0.6989, 0.7112, 0.929], ["O", 0.8814, 0.1368, 0.3712], ["B", 0.923, 0.3765, 0.1287], ["B", 0.4539, 0.6425, 0.1227], ["B", 0.2104, 0.2649, 0.6395], ["O", 0.5531, 0.256, 0.0982], ["O", 0.597, 0.3463, 0.3794], ["B", 0.2486, 0.6951, 0.8415], ["O", 0.0012, 0.7716, 0.0097], ["Ca", 0.0652, 0.5174, 0.2956], ["O", 0.4221, 0.3295, 0.2314], ["O", 0.3336, 0.5858, 0.299], ["B", 0.0878, 0.143, 0.7659], ["O", 0.0096, 0.1701, 0.835], ["O", 0.5723, 0.6139, 0.3689], ["O", 0.7501, 0.5722, 0.4901], ["B", 0.7742, 0.7914, 0.6347], ["O", 0.2252, 0.5823, 0.8463], ["O", 0.9399, 0.3814, 0.9019], ["O", 0.746, 0.6818, 0.6485], ["O", 0.5331, 0.7898, 0.4358], ["O", 0.7447, 0.438, 0.2945], ["B", 0.5701, 0.6456, 0.2599], ["B", 0.2862, 0.5902, 0.1959], ["O", 0.4358, 0.9459, 0.4249], ["O", 0.7248, 0.8579, 0.5612], ["B", 0.1415, 0.6283, 0.4883], ["B", 0.3704, 0.2138, 0.5428], ["B", 0.2222, 0.8951, 0.1691], ["Ca", 0.4552, 0.4505, 0.3646], ["B", 0.9926, 0.9194, 0.5374], ["B", 0.8924, 0.7672, 0.7811], ["B", 0.7099, 0.8178, 0.9639], ["O", 0.1721, 0.8717, 0.6706], ["O", 0.8774, 0.0384, 0.8401], ["Ca", 0.3198, 0.5405, 0.6632], ["O", 0.6183, 0.7365, 0.2111], ["O", 0.2776, 0.0334, 0.4202], ["O", 0.0117, 0.7904, 0.335], ["O", 0.7265, 0.5343, 0.8627], ["B", 0.8622, 0.0518, 0.4456], ["O", 0.0461, 0.6363, 0.4587], ["O", 0.6479, 0.8497, 0.0486], ["B", 0.7207, 0.4243, 0.8418], ["B", 0.521, 0.8989, 0.4799], ["O", 0.8861, 0.5273, 0.3711], ["O", 0.7051, 0.0084, 0.7998], ["O", 0.8429, 0.345, 0.0737], ["B", 0.1303, 0.5499, 0.8869], ["B", 0.2922, 0.8412, 0.9726], ["O", 0.7503, 0.1732, 0.2452], ["B", 0.4868, 0.2926, 0.1645], ["B", 0.5306, 0.9653, 0.6775], ["O", 0.4945, 0.9536, 0.7855], ["O", 0.918, 0.4011, 0.239], ["O", 0.5024, 0.7322, 0.0683], ["O", 0.3642, 0.5703, 0.4854], ["O", 0.0107, 0.8098, 0.5339], ["B", 0.639, 0.2969, 0.7148], ["O", 0.1089, 0.4423, 0.9118], ["B", 0.7016, 0.9529, 0.5031], ["O", 0.6126, 0.9692, 0.4543], ["B", 0.2608, 0.8511, 0.7145], ["B", 0.4767, 0.3518, 0.6311], ["O", 0.4174, 0.1292, 0.487], ["B", 0.4004, 0.9176, 0.8138], ["B", 0.5889, 0.7725, 0.1078], ["O", 0.3265, 0.9309, 0.7384], ["O", 0.5098, 0.5801, 0.1983], ["B", 0.6967, 0.6316, 0.5661], ["O", 0.8807, 0.705, 0.4548], ["O", 0.1928, 0.569, 0.1828], ["B", 0.3763, 0.032, 0.4436], ["B", 0.8571, 0.3209, 0.9529], ["O", 0.1386, 0.9231, 0.3761], ["B", 0.8409, 0.6047, 0.4406], ["O", 0.7604, 0.3426, 0.9062], ["B", 0.1672, 0.4457, 0.5357], ["O", 0.5673, 0.2895, 0.6368], ["O", 0.0587, 0.6306, 0.8936], ["O", 0.2676, 0.8892, 0.0675], ["O", 0.7575, 0.2736, 0.4089], ["B", 0.7591, 0.6395, 0.8703], ["O", 0.2839, 0.7369, 0.7402], ["O", 0.5019, 0.898, 0.6006], ["B", 0.0198, 0.4032, 0.9613], ["O", 0.233, 0.7591, 0.9307], ["O", 0.1308, 0.8484, 0.1966], ["O", 0.8655, 0.1961, 0.9516], ["O", 0.1393, 0.4223, 0.4379], ["O", 0.9849, 0.7961, 0.8159], ["B", 0.664, 0.0897, 0.7354], ["O", 0.4441, 0.4269, 0.6964], ["O", 0.2732, 0.9533, 0.2446], ["O", 0.6629, 0.3969, 0.7547], ["B", 0.2301, 0.9689, 0.3478], ["O", 0.6873, 0.1997, 0.7466], ["O", 0.5979, 0.0565, 0.658], ["B", 0.1114, 0.9643, 0.6808], ["O", 0.8461, 0.8309, 0.7016], ["Ca", 0.6026, 0.1724, 0.4736], ["O", 0.2178, 0.3771, 0.6125], ["O", 0.3569, 0.6218, 0.1082], ["B", 0.6947, 0.3555, 0.3597], ["O", 0.1269, 0.0372, 0.7624], ["O", 0.5967, 0.6475, 0.5576], ["B", 0.993, 0.7012, 0.095], ["B", 0.0172, 0.7321, 0.9032], ["O", 0.4228, 0.3132, 0.5391], ["O", 0.0154, 0.3909, 0.0757]]}, "run_times": ["r²SCAN and HSE06 on the channel's crystal in our DFT code (8 atoms): 64 s on 16 vCPUs (AMD EPYC).", "melt, quench and vibrations of the glass with PET-MAD, 6 runs (130 atoms): 1,151 to 3,018 s each on 4 vCPUs (AMD EPYC, Intel Xeon).", "r²SCAN relaxation of the glass in our DFT code, 6 runs (130 atoms): 598 to 2,719 s each on 16 vCPUs (AMD EPYC, Intel Xeon).", "levels of the glass in our DFT code, once with HSE06 and twice with dielectric-dependent PBE0, 6 runs (130 atoms): 242 to 724 s each on 16 vCPUs (AMD EPYC, Intel Xeon).", "melt and quench of the insulator on the channel with PET-MAD, 10 runs (296 atoms): 656 to 1,922 s each on 16 vCPUs (AMD EPYC, Intel Xeon).", "r²SCAN relaxation of the stack in our DFT code, 10 runs (296 atoms): 327 to 1,690 s each on 16 vCPUs (AMD EPYC, Intel Xeon)."]}